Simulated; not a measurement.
{"formula": "TaS2", "space_group": "P-3m1", "property": "phonon-limited electrical resistivity", "method": {"name": "An attempt at harmonic phonons and their coupling to the electrons by linear response in PBEsol, with spin–orbit coupling, and then at the Boltzmann equation, whose result our own script scales to the converged plasma energy", "program": "dft"}, "notes": ["The second relaxation and the linear response have no dispersion forces.", "The second relaxation has no spin–orbit coupling.", "It's in PBEsol since we don't run r²SCAN's linear response with spin–orbit coupling."], "caution": "Some of these results are doubtful; see the notes after them.", "structure": {"cell": {"a": 3.365, "c": 5.953}, "sites": [["Ta", "1a", 0, 0, 0], ["S", "2d", "1/3", "2/3", 0.2553]], "relaxed_in": "r²SCAN+rVV10", "starting_structure": "a calculated one from the Materials Project"}, "values": {"resistivity_300K_microohm_cm": null}, "ground_state": {"method": "r²SCAN+rVV10", "program": "dft", "energy_above_hull_meV_per_atom": 23, "magnetic_order": "none"}, "notes_on_the_results": {"notes": ["No value is given. In PBEsol it has an imaginary harmonic phonon, of 2.1i meV at q = (0.33, 0, 0) in the reciprocal axes of the cell that is given. The crystal may distort, or be held by its atoms' own motion, or the functional may be wrong. A mode this small can also come from too few k-points. In that phonon, Ta has 62% of the atoms' mean square displacement and S 38%. That displacement is 65% in the plane of a and b and 35% along c. Of the mean square motion between Ta and its nearest neighbours (S), 6% is along the bonds and the rest across them. The interpolated phonons have a larger imaginary one, of 7.6i meV, which may be a real instability or the interpolation's fault. There were 3 runs, in which the phonons' mesh, the k-points and the Fermi surface's mesh stood for supercells of the following widths. At 13, 39 and 104 Å, some phonons came out imaginary between the calculated wavevectors. At 17, 33 and 133 Å, some phonons came out imaginary between the calculated wavevectors, and λ was 2.36. At 20, 40 and 119 Å, a calculated phonon was imaginary, at 2.1i meV. The last run that gave numbers is the one at 17, 33 and 133 Å.", "The run's numbers follow all the same. They may be far off.", "The DFT code relaxed the crystal again in PBEsol, where its volume is 2.9% smaller. Linear response gave its harmonic phonons and their coupling to the electrons, with spin–orbit coupling, on a mesh that stands for a supercell 17 Å wide. The electrons' smearing of 0.4 eV, with which the phonons were calculated, can hide a weak charge-density wave. For the sums over the Fermi surface, the phonons and their coupling were interpolated onto a much denser mesh.", "By the Boltzmann equation, phonons give a perfect crystal 165 μΩ cm at 300 K, as the inverse of its mean conductivity. It is 128 in the plane of a and b, and 395 along c.", "Carriers, in PBEsol: a plasma energy of 4.75 eV, 0.51 states per eV per atom at the Fermi level, and a root mean square speed of 0.57 × 10⁶ m/s. The plasma energy is a root mean square over directions. It is 5.55 in the plane of a and b, and 2.50 along c.", "Scattering: λ = 2.36, and λ_tr = 3.93 with each collision counted by how much it turns the current. Half of λ_tr comes from phonons under 4.2 meV. The lifetime, by Drude's formula, is 1.31 fs.", "In μΩ cm, the resistivity is 1207 λ_tr over the square of the plasma energy in eV, times 0.99 for how fully 300 K excites the phonons, and times 0.80 for the rest: the current favours the states that scatter least, and the bands change within kT of the Fermi level. With only the temperature and the phonons' excitation changed, as in Ziman's formula, it rises by 0.341% per K at 300 K, and falls to 38.6 μΩ cm at 77 K, where that formula errs high. Half of the resistivity at 77 K comes from phonons under 4.1 meV.", "The mean free path, weighted by the current, is 0.928 nm. That is so short that a real crystal's resistivity would begin to saturate, below this value. A square wire 8 nm wide along a, the best of three directions at right angles, would have 138 μΩ cm, if its walls scatter every electron diffusely. Wires in other directions may differ: in our two tests on cubic metals, they gave up to 7% more in NiAl, and about twice as much in ReO₃.", "By Drude's formula, the resistivity is scaled from the plasma energy on the Fermi surface's mesh to the converged one. The mean free path isn't scaled, and its change with the mesh isn't given. With an eighth of the points on the mesh for the Fermi surface, the resistivity comes out 3% lower, and changes by up to 4% along single directions, and the wire's differs by 3%. The full mesh's density of states is within 3% of the converged one. These numbers are from the run at 17, 33 and 133 Å. The usual correction of the interpolated phonons, from a finer mesh of k-points, couldn't be had, so they are interpolated plainly, which can put λ a fifth or more off.", "Its λ is over 1.3, and one so large is often overstated. In our test, three compounds with one got about two to three times the λ that measurements give. The resistivity rises with λ.", "The remaining notes are on the crystal's structure and ground state.", "The crystal lies 23 meV per atom above another structure of this formula, a measured one (COD 9007815) in space group P6_3/mmc."], "on_the_method": {"known_error": "In our tests on 16 heavy metals it gave 0.6 to 1.3 times the measured resistivities, and typically 0.85 times. Those runs had passed the checks that this one failed."}}, "run_times": {"this_property": ["PBEsol single point (3 atoms, 196 k-points): 4 s on 4 vCPUs (AMD EPYC).", "PBEsol relaxation (3 atoms, 847 k-points, 9 steps): 10 s on 4 vCPUs (AMD EPYC).", "PBEsol relaxation (3 atoms, 4,400 k-points, 6 steps): 8 s on 16 vCPUs (AMD EPYC).", "PBEsol+SOC DFPT electron–phonon coupling with its ground state, Boltzmann resistivity and Eliashberg equations, completed despite an imaginary phonon, 2 runs (3 atoms): 14 min (1,152 k-points, 144-point q-mesh, 31,104-point fine k- and q-mesh) and 2.8 h (972 k-points, 36-point q-mesh, 18,432-point fine k- and q-mesh) on 60 vCPUs (Intel Xeon).", "PBEsol+SOC DFPT electron–phonon coupling with its ground state, Boltzmann resistivity and Eliashberg equations (3 atoms, 600 k-points, 75-point q-mesh, 38,400-point fine k- and q-mesh): 9.0 min on 60 vCPUs (Intel Xeon).", "Together these used 191 vCPU-hours."]}}